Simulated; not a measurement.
{"formula": "Sc3CoSn", "space_group": "P6_3/mmc", "property": "orbital make-up of the electronic states", "method": {"name": "r²SCAN, with Löwdin's projections of the states", "program": "our DFT code", "known_error": "In our tests on 61 crystals, our DFT code and VASP agreed within 0.05 eV on a centre and 1 point on a share nine times in ten, but another choice of orbitals often changes a share by 10 to 60% of itself, and typically moves a centre by 0.1 eV, or by 0.3 for an early metal's d and 0.7 for a metal's p."}, "notes": ["Our DFT code projects the states on free atoms' orbitals, made orthogonal by Löwdin's method, and our own script averages over energy, so counts and shares are approximate.", "A shell's centre is the mean energy of the middle 80% of its filled states, over all its element's atoms, and its marks are the means around their 10% and 90% points. Its count includes its share of the bonds, so a formally empty shell has one too.", "Energies are from the Fermi level, and states are counted down to −12 eV, or −17 for Sc 3d, Sn 5s and Sn 5p. A shell may have gaps between its marks, so its centre is a mean and needn't be a level. Weight in a distant band can pull a mark far out, and the centre too.", "Densities of states are of both spins, and are converged to about 5%, except beside narrow peaks and in dips. Those at the Fermi level are averaged over about 0.1 eV, so beside a steep edge they take in its tail.", "The rest of the states lies in shells that aren't named, such as most elements' outer s, or in no orbital, as between the atoms. Most metals' empty p shells aren't projected on, so their neighbours' counts and shares take in part of that weight.", "The d shell of Sc is wide enough to take in part of the neighbours' states, so its weight in the filled states and at the Fermi level can be too high.", "These states are calculated without spin–orbit coupling, which would split Sn 5p.", "The remaining notes are on the crystal's structure and ground state.", "r²SCAN puts the magnetic metals Cr, Fe and Co too low in energy beside many of their compounds, so one that has been made can seem unstable, most of all where that element is among its competing phases."], "caution": "The crystal's structure or ground state is in some doubt; see the notes after the results.", "values": {"filled_shells": {"Sc 3d": {"electrons_per_atom": 1.9, "centre_eV": -1.8, "lower_mark_eV": -3.8, "upper_mark_eV": -0.3}, "Co 3d": {"electrons_per_atom": 8.0, "centre_eV": -2.1, "lower_mark_eV": -3.0, "upper_mark_eV": -1.1}, "Sn 5s": {"electrons_per_atom": 1.5, "centre_eV": -7.62, "lower_mark_eV": -8.2, "upper_mark_eV": -5.3}, "Sn 5p": {"electrons_per_atom": 3.5, "centre_eV": -2.36, "lower_mark_eV": -3.9, "upper_mark_eV": -0.9}}, "states_at_the_fermi_level_per_eV_per_atom": 0.27, "mean_states_per_eV_per_atom_in_ranges_from_the_fermi_level": {"−1.5 to 0 eV": 0.7, "−0.3 to 0 eV": 0.57, "0 to 0.3 eV": 0.51, "0 to 1.5 eV": 0.85}, "shares_at_the_fermi_level_percent": {"Sc 3d": 65, "Sn 5p": 12, "Co 3d": 8, "the rest": 15}, "states_at_the_fermi_level_per_eV_per_atom_of_its_element": {"Sc 3d": 0.29, "Co 3d": 0.11, "Sn 5s": 0.007, "Sn 5p": 0.16}}, "structure": {"cell": {"a": 6.898, "c": 5.07}, "sites": [["Sc", "6h", 0.8257, 0.6514, 0.25], ["Co", "2a", 0, 0, 0], ["Sn", "2c", "1/3", "2/3", 0.25]], "relaxed_in": "r²SCAN", "starting_structure": "a calculated one from the Alexandria database"}, "ground_state": {"method": "r²SCAN", "program": "our DFT code", "energy_above_hull_meV_per_atom": 103, "magnetic_order": "antiferromagnetic"}, "notes_on_the_results": {"notes": ["Within 1.5 eV of the Fermi level the density of states, per eV and atom and averaged over about 0.1 eV, is highest (1.63) at the upper end of that range. Within 1.5 eV of the Fermi level it is lowest (0.27) at the Fermi level.", "The remaining notes are on the crystal's structure and ground state.", "DFT often gives a metal weak moments that the real one lacks, so this one's may not be real."]}, "run_times": {"this_property": ["Our DFT code, r²SCAN single point with density of states, 2 runs (10 atoms, 252 k-points, 1,573-point k-mesh for the density of states, spin-polarised): 39 to 47 s each on 16 vCPUs (AMD EPYC)."]}}